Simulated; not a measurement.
{"formula": "Y4C2SeS", "space_group": "P-6m2", "property": "band gap", "method": {"name": "HSE06, without phonons or spin–orbit coupling, but for the values that name the coupling", "program": "dft", "known_error": "In our tests on 27 semiconductors to which it gave under 1 eV, HSE06 missed the measured gap by 0.2 eV on average."}, "structure": {"cell": {"a": 3.738, "c": 13.078}, "sites": [["Y", "2g", 0, 0, 0.3564], ["Y", "2h", "1/3", "2/3", 0.1523], ["C", "2i", "2/3", "1/3", 0.2542], ["Se", "1a", 0, 0, 0], ["S", "1d", "1/3", "2/3", 0.5]], "relaxed_in": "r²SCAN", "starting_structure": "a calculated one from the Open Quantum Materials Database"}, "values": {"band_gap_eV": 0.57, "gap_type": "indirect", "valence_top_at": "Γ", "conduction_bottom_at": "M", "least_direct_gap_eV": 0.99, "least_direct_gap_at": "M", "band_gap_with_spin_orbit_eV": 0.52}, "ground_state": {"method": "r²SCAN", "program": "dft", "energy_above_hull_meV_per_atom": 22, "band_gap_eV": 0.25, "magnetic_order": "none"}, "notes_on_the_results": {"notes": ["The gap with spin–orbit coupling is HSE06's, less the 0.05 eV that the coupling takes from the gap in r²SCAN on this structure."]}, "run_times": {"this_property": ["HSE06 single point with band energies, 2 runs (8 atoms, 98 k-points): 22 s (bands at 2 k-points) and 35 s (bands at 5 k-points) on 16 vCPUs (AMD EPYC).", "r²SCAN+SOC single point with band energies (8 atoms, 98 k-points, with a search for the band edges over many further k-points): 13 s on 16 vCPUs (AMD EPYC).", "Together these used 19 vCPU-minutes.", "Of these, the runs added for a study of the band edges with spin–orbit coupling (methods run: r²SCAN+SOC) used 3.5 vCPU-minutes.", "A calculation may also rest on runs that weren't added for it."]}}